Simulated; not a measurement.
{"formula": "Au4GaSn", "space_group": "C2/m", "property": "electric field gradients and quadrupole couplings", "method": {"name": "r²SCAN", "program": "dft", "known_error": "These runs use's own PAW data, which differ from the ground state's."}, "notes": ["The gradients are for atoms at rest. Vzz is the tensor's principal value of largest size. A coupling is the size of eQVzz/h, for the isotope's tabulated quadrupole moment Q (Stone, IAEA, INDC(NDS)-0833, 2021). A site's number counts its element's sites in the structure's order.", "Spin–orbit coupling is left out, which can move the gradients at and beside Au and Sn. In our tests it moved some heavy elements' by next to nothing, and Bi's in Bi₂Se₃ by over half."], "caution": "Some of these results are doubtful; see the notes after them.", "values": {"sites": {"Au1": {"Vzz_1e21_V_per_m2": 15.2, "asymmetry": 0.11, "Vzz_axis": "towards a neighbouring Sn", "isotope": "197Au", "quadrupole_coupling_size_MHz": 201, "highest_NQR_line_MHz": 101}, "Au2": {"Vzz_1e21_V_per_m2": 9.04, "asymmetry": 0.43, "Vzz_axis": "at 35° to its shortest bond (to Ga)", "isotope": "197Au", "quadrupole_coupling_size_MHz": 120, "highest_NQR_line_MHz": 61.6}, "Ga": {"Vzz_1e21_V_per_m2": 6.33, "asymmetry": 0.4, "isotope": "69Ga", "quadrupole_coupling_size_MHz": 26.2, "highest_NQR_line_MHz": 13.4}, "Sn": {"Vzz_1e21_V_per_m2": 15.6, "asymmetry": 0.69}}}, "structure": {"cell": {"a": 7.656, "b": 4.655, "c": 7.311, "beta": 113.03}, "sites": [["Au", "4i", 0.2993, 0, 0.3435], ["Au", "4i", 0.3021, 0, 0.907], ["Ga", "2a", 0, 0, 0], ["Sn", "2c", 0, 0, 0.5]], "relaxed_in": "r²SCAN", "starting_structure": "a calculated one from the Alexandria database"}, "ground_state": {"method": "r²SCAN", "program": "dft", "energy_above_hull_meV_per_atom": 67, "magnetic_order": "none"}, "notes_on_the_results": {"notes": ["By Löwdin's projections in the DFT code, Au1's d orbitals hold 9.69 electrons, and dxy + dx²−y² − (dxz + dyz)/2 − dz² is −0.06, with z along the axis of Vzz; Au2's d orbitals hold 9.68 electrons, and dxy + dx²−y² − (dxz + dyz)/2 − dz² is −0.04, with z along the axis of Vzz. These counts move charge from anions to cations, so they compare only between sites with like neighbours, and to about 0.03 electron. A positive imbalance makes Vzz more positive, but uneven p orbitals, which aren't counted, often outweigh it.", "The gradient at Au1 and Au2 is less sure than the known error says. Those of linear gold(I) were 11 to 38% too small, and those of square-planar gold(III) up to 1.9 mm/s off, most of all where the measured one is near zero.", "At Ga and Sn, a coarser mesh of k-points may change the gradient by up to a quarter, or by 0.04 × 10²¹ V/m² where it is small."]}, "run_times": {"this_property": ["r²SCAN single point with electric field gradients (6 atoms, 3,240 k-points): 23 s on 16 vCPUs (AMD EPYC).", "r²SCAN single point with electric field gradients on a coarser k-mesh as a check (6 atoms, 1,568 k-points): 1.8 min on 4 vCPUs (Intel Xeon).", "r²SCAN single point (6 atoms, 756 k-points): 58 s on 4 vCPUs (Intel Xeon).", "Together these used 17 vCPU-minutes."]}}